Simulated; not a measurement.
{"reaction": "[Au(NH₂OH)(H₂O)]⁺ + NH₂OH ⇌ [Au(NH₂OH)₂]⁺ + H₂O", "what": "Binding of NH₂OH, to give Au(I) with 2 × hydroxylamine, at a net charge of +1", "ligand": {"name": "hydroxylamine", "as_a_neutral_molecule": "NH₂OH", "SMILES_without_its_movable_protons,_and_with_its_donors_numbered": "[NH2:1][O-:2]"}, "about": "An equilibrium in water at 25 °C and infinite dilution, of the sort that decides what wet etches, cleans and polishes dissolve and keep in solution. A complex here has one central atom, and is given in its lowest form found, with whatever number of bound waters that has. Ions and ligands are crossed to fill series, so many of these species would really precipitate, polymerise or react further, or form too slowly to be seen, and none of that is considered.", "series": ["Binding of NH₂OH, to give M(I) with 2 × hydroxylamine, at a net charge of +1", "Binding of L, with a charge of 0, to give Au(I) with 2 × L, at a net charge of +1", "Binding of NH₂OH, to give Au(I) with n × hydroxylamine, at a net charge of +1"], "method": {"solvent": "There are two models of the water, both inside a continuum. The fuller one gives each solute 12 explicit outer waters, beyond any that are bound to its centre. The other has no outer waters. The continuum has no hydrogen bonds, and hydrates small or highly charged ions too weakly, so without outer waters a reaction that neutralises charge is often too favourable by many powers of ten.", "structures": "The learned potential OrbMol-v2, with a cheap continuum and corrections from DFT, searched the number of bound waters, the donors, the protons' places, the shape and the conformation. The lowest forms were then relaxed in B3LYP-D4 by PySCF, in C-PCM water with SMD's radii, with def2-SVP on H to F, def2-TZVP on heavier atoms (less the main groups' f functions), and diffuse functions on N, chalcogens and halogens. They were ranked by their free energy in ωB97M-V, the main method, less 8 kJ/mol for each bound water, which is our estimate of its gain from outer waters. The lowest was given outer waters, as were any close second and any likely form with one or two more bound waters, which may last only among outer ones. The lowest of those was then taken, by that method and the potential's vibrations, or by DFT's own where those were in doubt. It's used in every method. The model with no outer waters uses the form from which that cluster was begun, which needn't be its own lowest. Except under its clusters, a species is described below as it is with no outer waters.", "outer_waters": "The learned potential searched about 250 arrangements of the outer waters on that form, and B3LYP-D4 relaxed the whole of the likeliest cluster in which the solute keeps its protons and ligands. Its vibrations are from one-sided differences of DFT's forces, less the potential's estimate of their anharmonic error. A solute X has the chemical potential of X(H₂O)₁₂, less that of (H₂O)₁₂ at a twelfth of the liquid's concentration. One minimum so stands for the liquid's many arrangements. Bound waters may come off as it relaxes, which leaves more than 12 outer ones, and those further ones are subtracted at water's own chemical potential. The solute's conformation isn't searched again among the waters, so it may keep an inner hydrogen bond that they would really open. A free ligand, or an ion with only water's ligands, usually has the mean of two or three independent searches. Any CCSD(T) value with outer waters is ωB97M-V's, plus what CCSD(T) changes in the reaction without them, in which each proton is for this counted as H₃O⁺ less H₂O. There is none if a species has another form among the waters.", "free_energies": "All methods share the terms for nuclear motion: a rigid rotor with B3LYP-D4's unscaled harmonic vibrations, from differences of its forces, with Grimme's free-rotor entropy for modes under about 100 cm⁻¹. Small imaginary wavenumbers, which waters' nearly free turns often give, count as real. The terms include the spin's multiplicity and the symmetry number, which for a complex and its clusters is that of its donors on the nearest ideal polyhedron, halved if it's chiral and its ligand isn't. A linear complex has the whole molecule's, if that is larger. Other forms, conformers and orbital degeneracy aren't counted. Solutes are at 1 mol/L, and water is the pure liquid.", "energies": "Final energies are single points by PySCF, in the def2-TZVPD basis with density fitting, in SMD's continuum of water at 25 °C, with SMD18's radii for Br and I and at least 2 Å for each metal. Elements past Kr have def2's scalar-relativistic core potentials, and there is no other relativity, no spin–orbit coupling and no counterpoise correction. The second continuum is C-PCM, with 1.2 times the van der Waals radii (1.32 Å for H, and at least 2.4 Å for metals) and no surface tensions. The values in a vacuum are on the same structures. There most ions with two or more negative charges don't bind their last electrons, which only the basis holds in. CCSD(T) is a composite estimate of its basis limit in a vacuum, with ωB97M-V's solvation energy added: Hartree–Fock in quadruple zeta, MP2's correlation extrapolated from triple and quadruple zeta (both by PySCF), and Psi4's DLPNO-CCSD(T) less its local MP2 in triple zeta, with its normal cut-offs, but for a tight one on pairs and looser ones on triples. The bases are jun-cc-pV(n+d)Z for H, B to F and Al to Cl, cc-pwCVnZ for the d block, and aug-cc-pwCVnZ less its highest diffuse shell for the heavier p block, with core potentials from Cu on. The d block's outer cores and the heavier p block's d shells are correlated, and other cores are frozen. On 14 small reactions of ours, the local approximation was 0.014 eV (0.6% of their mean size) from canonical CCSD(T) on average, and at most 0.04 eV (3%), and bound every complex a little too weakly.", "water": "With outer waters, a water molecule's chemical potential is the step from (H₂O)₁₂ to (H₂O)₁₃, by the means of about 16 searches of each. Without them, it's that of one molecule in the continuum, at 55.34 mol/L.", "properties": "Charges, spins and Wiberg's bond orders are of ωB97M-V's orbitals in SMD, in intrinsic atomic orbitals that are built on the free atoms' Hartree–Fock orbitals. The frontier levels are that calculation's too, where the lowest empty one is often a diffuse state, and the dipole is about the centre of mass.", "tests": "Of 464 species that were searched again with twice the starts, 13 came out over 14 kJ/mol lower with outer waters, which is 2.5 powers of ten in a constant, and 13 as much higher. The largest fall was 25 kJ/mol. Of 925 searches of outer waters on ions that had several, 1 ended over 25 kJ/mol above their middle one, or the lower of two. Such a stray is left out, but wouldn't be noticed in a complex with a ligand, which nearly always has only one. In 189 reactions with no outer waters, ωB97M-V/def2-QZVPPD was 2.9 kJ/mol from the main method on average (4.2% of their free energies' mean size). In 189 reactions with no outer waters, ωB97M-V by Psi4 was 0.9 kJ/mol from the main method on average (1.3% of their free energies' mean size).", "runs": "The runs below include those on rival forms, whose warnings needn't apply to the forms that are used."}, "results": [{"model": "with 12 outer waters", "equation": "[Au(NH₂OH)(H₂O)]⁺ + NH₂OH ⇌ [Au(NH₂OH)₂]⁺ + H₂O", "known_error": "Against 553 binding constants that were measured, or follow from measured constants, ωB97M-V's values with 12 outer waters were 2.5 powers of ten off on average (50% of their mean size), with a mean error of +1.8. The other methods' average misses were: PBE0-D3(BJ) 3.3, r²SCAN-D4 2.9, CCSD(T) 2.5 (on 131). Between like-charged cases that differ only in the ion or the ligand, the 2741 changes were off by 67% of their measured mean size, and 92% of the 1754 of a power of ten or more had the right sign. Within one oxidation state, the 2708 changes were off by 67% of their measured mean size, and 92% of the 1736 of a power of ten or more had the right sign. The check of ωB97M-V, whose marks were 2 powers of ten, 50% and 85%, was missed. For the 270 with a ligand that we class, like this one, as binding by one donor, the mean error was +0.3, with a standard deviation of 1.9. For the 8 with this case's charges, the mean error was +0.3, with a standard deviation of 1.5. Too few have this ion or this ligand to give an error for those.", "scatter": "Independent searches of one solute's outer waters scatter by about 6 kJ/mol, which here is a standard deviation of about 1.5 in the value.", "log₁₀ K of binding": {"ωB97M-V": 7.0, "PBE0-D3(BJ)": 8.4, "r²SCAN-D4": 7.7, "CCSD(T)": 8.3}, "agreement": "The 4 methods agree in sign, and span 1.4, or 20% of ωB97M-V's value. They share the structures and the model of the water, whose errors aren't in that spread."}, {"model": "with no outer waters", "equation": "[Au(NH₂OH)(H₂O)]⁺ + NH₂OH ⇌ [Au(NH₂OH)₂]⁺ + H₂O", "known_error": "Against 553 binding constants that were measured, or follow from measured constants, ωB97M-V's values with no outer waters were 9.3 powers of ten off on average (185% of their mean size), with a mean error of +9.3. The other methods' average misses were: PBE0-D3(BJ) 10.0, r²SCAN-D4 10.1, LC-ωPBE-D3(BJ) 10.4, CCSD(T) 9.1 (on 188). Between like-charged cases that differ only in the ion or the ligand, the 2741 changes were off by 121% of their measured mean size, and 93% of the 1754 of a power of ten or more had the right sign. Within one oxidation state, the 2708 changes were off by 120% of their measured mean size, and 93% of the 1736 of a power of ten or more had the right sign. The check of ωB97M-V, whose marks were 2 powers of ten, 50% and 85%, was missed. For the 270 with a ligand that we class, like this one, as binding by one donor, the mean error was +6.9, with a standard deviation of 5.1. For the 8 with this case's charges, the mean error was +3.2, with a standard deviation of 1.3. Too few have this ion or this ligand to give an error for those.", "log₁₀ K of binding": {"ωB97M-V": 8.7, "PBE0-D3(BJ)": 10.2, "r²SCAN-D4": 10.2, "LC-ωPBE-D3(BJ)": 9.6, "CCSD(T)": 10.0}, "agreement": "The 5 methods agree in sign, and span 1.5, or 17% of ωB97M-V's value. They share the structures and the model of the water, whose errors aren't in that spread.", "in_another_continuum": {"ωB97M-V in C-PCM": 8.9}}], "free_energy's_parts_kJ_per_mol": {"ωB97M-V energy in a vacuum": -67.0, "ωB97M-V SMD solvation": 1.5, "B3LYP-D4 nuclear motion, with spin and symmetry": 15.8, "total with no outer waters": -49.8, "ωB97M-V change to the model with outer waters": 9.9, "total with 12 outer waters": -39.8}, "species": [{"species": "[Au(NH₂OH)(H₂O)]⁺", "spin": "singlet", "coordination_number": 2, "shape": "linear", "opposite_each_other": ["H₂O and amine N of NH₂OH"], "bonds_to_the_centre": [{"donor": "amine N of NH₂OH", "B3LYP-D4_lengths_Å": [2.043], "ωB97M-V_bond_orders": [0.45]}, {"donor": "H₂O", "B3LYP-D4_lengths_Å": [2.083], "ωB97M-V_bond_orders": [0.29]}], "ωB97M-V_charges_e": {"Au": 0.55, "NH₂OH": 0.26, "H₂O": 0.19}, "the_ligands'_movable_protons_are_on": {"O on N": 1}, "most_positive_proton": {"on": "O", "ωB97M-V_charge_e": 0.455, "B3LYP-D4_bond_length_Å": 0.975}, "ωB97M-V_levels_eV": {"highest filled": -10.12, "lowest empty": 0.639}, "ωB97M-V_dipole_D": 4.49, "ωB97M-V_SMD_solvation_energy_kJ_per_mol": -295.7, "CCSD_T1_diagnostic": 0.0125, "B3LYP-D4_zero_point_energy_kJ_per_mol": 180.8, "symmetry_number": 1, "searched": {"relaxations by the learned potential": 176, "constitutions ranked by DFT": 11, "forms that DFT began to relax": 8}, "its_clusters_with_outer_waters": [{"hydrogen_bonds_given_to_the_outer_waters": 5, "hydrogen_bonds_taken_from_them": 1, "ωB97M-V_charge_on_them_e": 0.34, "B3LYP-D4_bonds_to_the_centre_Å": {"amine N of NH₂OH": [2.037], "H₂O": [2.071]}, "ωB97M-V_chemical_potential_less_that_with_no_outer_waters_kJ_per_mol": -16.0}]}, {"species": "NH₂OH", "spin": "singlet", "the_ligands'_movable_protons_are_on": {"O on N": 1}, "most_positive_proton": {"on": "O", "ωB97M-V_charge_e": 0.421, "B3LYP-D4_bond_length_Å": 0.969}, "ωB97M-V_most_negative_donor's_charge_e": -0.55, "ωB97M-V_levels_eV": {"highest filled": -10.035, "lowest empty": 1.509}, "ωB97M-V_dipole_D": 0.78, "ωB97M-V_SMD_solvation_energy_kJ_per_mol": -21.9, "CCSD_T1_diagnostic": 0.0104, "B3LYP-D4_zero_point_energy_kJ_per_mol": 104.1, "symmetry_number": 1, "searched": {"relaxations by the learned potential": 132, "constitutions ranked by DFT": 2, "forms that DFT began to relax": 3}, "its_clusters_with_outer_waters": [{"hydrogen_bonds_given_to_the_outer_waters": 2, "hydrogen_bonds_taken_from_them": 2, "ωB97M-V_charge_on_them_e": -0.06, "ωB97M-V_chemical_potential_less_that_with_no_outer_waters_kJ_per_mol": 6.5}, {"hydrogen_bonds_given_to_the_outer_waters": 2, "hydrogen_bonds_taken_from_them": 2, "ωB97M-V_charge_on_them_e": -0.05, "ωB97M-V_chemical_potential_less_that_with_no_outer_waters_kJ_per_mol": 9.8}, {"hydrogen_bonds_given_to_the_outer_waters": 1, "hydrogen_bonds_taken_from_them": 2, "ωB97M-V_charge_on_them_e": -0.06, "ωB97M-V_chemical_potential_less_that_with_no_outer_waters_kJ_per_mol": 15.2}]}, {"species": "[Au(NH₂OH)₂]⁺", "spin": "singlet", "coordination_number": 2, "shape": "linear", "bonds_to_the_centre": [{"donor": "amine N of NH₂OH", "B3LYP-D4_lengths_Å": [2.066, 2.067], "ωB97M-V_bond_orders": [0.4, 0.41]}], "ωB97M-V_charges_e": {"Au": 0.51, "NH₂OH, on average": 0.25}, "the_ligands'_movable_protons_are_on": {"O on N": 2}, "most_positive_proton": {"on": "O", "ωB97M-V_charge_e": 0.431, "B3LYP-D4_bond_length_Å": 0.973}, "ωB97M-V_levels_eV": {"highest filled": -9.983, "lowest empty": 0.899}, "ωB97M-V_dipole_D": 3.65, "ωB97M-V_SMD_solvation_energy_kJ_per_mol": -285.3, "CCSD_T1_diagnostic": 0.0121, "B3LYP-D4_zero_point_energy_kJ_per_mol": 228.0, "symmetry_number": 2, "searched": {"relaxations by the learned potential": 220, "constitutions ranked by DFT": 10, "forms that DFT began to relax": 9}, "B3LYP-D4_harmonic_wavenumbers_cm⁻¹": "7i 109 118 209 256 263 292 495 503 686 712 1004 1008 1244 1256 1312 1322 1423 1456 1595 1596 3415 3429 3482 3497 3693 3740", "B3LYP-D4_atoms_Å": "Au 0.000 0.000 0.000; N -0.715 -1.789 0.748; O -1.760 -1.732 1.710; H -1.028 -2.408 -0.012; H 0.044 -2.286 1.230; N 0.740 1.778 -0.747; O -0.067 2.313 -1.781; H 1.690 1.635 -1.114; H 0.806 2.475 0.009; H -2.368 -1.037 1.403; H 0.364 3.139 -2.071", "its_clusters_with_outer_waters": [{"hydrogen_bonds_given_to_the_outer_waters": 5, "hydrogen_bonds_taken_from_them": 2, "ωB97M-V_charge_on_them_e": 0.27, "B3LYP-D4_bonds_to_the_centre_Å": {"amine N of NH₂OH": [2.057, 2.067]}, "ωB97M-V_chemical_potential_less_that_with_no_outer_waters_kJ_per_mol": -4.6}], "the_first_cluster's_B3LYP-D4_atoms_Å": "Au 0.000 0.000 0.000; N -1.117 -1.601 0.648; O -2.294 -1.238 1.368; H -1.421 -2.194 -0.151; H -0.579 -2.191 1.314; N 1.024 1.690 -0.607; O 0.546 2.221 -1.833; H 2.033 1.525 -0.707; H 0.882 2.395 0.145; H -2.707 -0.467 0.863; H 0.909 3.164 -1.897; O -2.134 1.632 -2.190; H -1.206 1.948 -2.076; H -2.590 2.323 -2.693; O 1.466 4.670 -1.919; H 1.554 4.987 -0.981; H 2.362 4.711 -2.290; O -0.859 -2.040 4.958; H -1.092 -1.152 4.600; H -0.232 -1.866 5.677; O -1.419 0.308 3.546; H -0.466 0.497 3.387; H -1.702 -0.260 2.793; O 0.244 -3.130 2.669; H 1.197 -2.958 2.682; H -0.093 -2.763 3.523; O 1.650 5.393 0.683; H 1.177 4.662 1.153; H 1.174 6.203 0.919; O 0.408 3.239 1.770; H -0.564 3.123 1.879; H 0.804 2.541 2.337; O -3.324 0.897 0.220; H -2.906 1.156 -0.633; H -3.016 1.572 0.868; O -2.171 -2.947 -1.647; H -1.636 -3.665 -2.017; H -2.097 -2.207 -2.301; O -2.262 2.563 2.188; H -2.841 3.159 2.686; H -2.046 1.820 2.805; O -2.023 -0.844 -3.406; H -1.200 -0.852 -3.918; H -2.053 0.049 -2.986; O 1.268 0.981 3.178; H 1.821 0.983 3.975; H 1.713 0.378 2.561"}], "run_times": ["a search by a learned potential (OrbMol-v2, with a cheap continuum), with single points and forces by B3LYP-D4 in C-PCM water in PySCF (12 atoms): 87 s on 8 vCPUs (AMD EPYC).", "relaxation of the likeliest forms by B3LYP-D4 in C-PCM water, in PySCF, 3 runs (3 to 12 atoms): 17 to 414 s each on 4 vCPUs (AMD EPYC).", "a search by a learned potential (OrbMol-v2, with a cheap continuum), with single points by B3LYP-D4 in C-PCM water in PySCF, 2 runs (3 to 5 atoms): 18 to 40 s each on 8 vCPUs (AMD EPYC).", "vibrations by B3LYP-D4 in C-PCM water, in PySCF, 4 runs (3 to 11 atoms): 5 to 182 s each on 4 vCPUs (AMD EPYC, Intel Xeon).", "def2-TZVPD single points in PySCF, in four functionals in SMD water, and in ωB97M-V also in C-PCM and a vacuum, 11 runs (3 to 11 atoms): 11 to 170 s each on 4 vCPUs (AMD EPYC, Intel Xeon).", "a search for forms with more bound waters by a learned potential (OrbMol-v2, with a cheap continuum), with single points by B3LYP-D4 in C-PCM water in PySCF, 2 runs (12 to 14 atoms): 24 to 37 s each on 8 vCPUs (AMD EPYC, Intel Xeon).", "a search of outer waters by a learned potential (OrbMol-v2, with a cheap continuum), 5 runs (41 to 47 atoms): 511 to 658 s each on 32 vCPUs (AMD EPYC, Intel Xeon).", "relaxation with outer waters by B3LYP-D4 in C-PCM water, in PySCF, 5 runs (41 to 47 atoms): 406 to 870 s each on 16 vCPUs (AMD EPYC, Intel Xeon).", "vibrations with outer waters by B3LYP-D4 in C-PCM water, in PySCF, 6 runs (41 to 47 atoms): 809 to 2,629 s each on 32 vCPUs (AMD EPYC, Intel Xeon).", "def2-TZVPD single points in PySCF, in three functionals in SMD water, 2 runs (45 to 47 atoms): 695 to 730 s each on 16 vCPUs (AMD EPYC).", "def2-TZVPD single points in PySCF, in three functionals in SMD water, 3 runs (41 atoms): 702 to 901 s each on 8 vCPUs (AMD EPYC, Intel Xeon).", "a search by a learned potential (OrbMol-v2, with a cheap continuum), with single points and forces by B3LYP-D4 in C-PCM water in PySCF (14 atoms): 112 s on 16 vCPUs (AMD EPYC).", "relaxation of the likeliest forms by B3LYP-D4 in C-PCM water, in PySCF (14 atoms): 497 s on 8 vCPUs (AMD EPYC)."]}